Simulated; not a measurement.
{"formula": "Sc4CCl5", "space_group": "C2/m", "property": "electric field gradients and quadrupole couplings", "method": {"name": "r²SCAN", "program": "dft", "known_error": "In our tests on 74 crystals, 83 quadrupole couplings of various elements lay typically 10% from the measured ones, and within 25% four times in five, though small ones can be far off."}, "notes": ["The gradients are for atoms at rest. Vzz is the tensor's principal value of largest size. A coupling is the size of eQVzz/h, for the isotope's tabulated quadrupole moment Q (Stone, IAEA, INDC(NDS)-0833, 2021). A site's number counts its element's sites in the structure's order."], "caution": "Some of these results are doubtful; see the notes after them.", "values": {"sites": {"Sc1": {"Vzz_1e21_V_per_m2": -2.02, "asymmetry": 0.5, "isotope": "45Sc", "quadrupole_coupling_size_MHz": 10.7, "highest_NQR_line_MHz": 2.24}, "Sc2": {"Vzz_1e21_V_per_m2": 2.7, "asymmetry": 0.61, "isotope": "45Sc", "quadrupole_coupling_size_MHz": 14.3, "highest_NQR_line_MHz": 2.96}, "C": {"Vzz_1e21_V_per_m2": -0.56, "asymmetry": 0.3}, "Cl1": {"Vzz_1e21_V_per_m2": -8.71, "asymmetry": 0.45, "Vzz_axis": "at 89° to its shortest bond (to Sc)", "isotope": "35Cl", "quadrupole_coupling_size_MHz": 17.2, "highest_NQR_line_MHz": 8.89}, "Cl2": {"Vzz_1e21_V_per_m2": 3.54, "asymmetry": 0.07, "Vzz_axis": "along a (towards a neighbouring Sc)", "isotope": "35Cl", "quadrupole_coupling_size_MHz": 7.0, "highest_NQR_line_MHz": 3.5}, "Cl3": {"Vzz_1e21_V_per_m2": 1.03, "asymmetry": 0.49, "Vzz_axis": "at 52° to its shortest bond (to Sc)", "isotope": "35Cl", "quadrupole_coupling_size_MHz": 2.03, "highest_NQR_line_MHz": 1.06}}}, "structure": {"cell": {"a": 15.986, "b": 3.498, "c": 7.276, "beta": 103.39}, "sites": [["Sc", "4i", 0.1413, 0, 0.0763], ["Sc", "4i", 0.4998, 0, 0.206], ["C", "2a", 0, 0, 0], ["Cl", "2c", 0, 0, 0.5], ["Cl", "4i", 0.33, 0, 0.1633], ["Cl", "4i", 0.3354, 0, 0.6643]], "relaxed_in": "r²SCAN", "starting_structure": "a calculated one, made by putting other elements into a structure from the Materials Project or the Crystallography Open Database and relaxing it with the learned potential PET-OMat"}, "ground_state": {"method": "r²SCAN", "program": "dft", "energy_above_hull_meV_per_atom": 0, "magnetic_order": "none"}, "notes_on_the_results": {"notes": ["By Löwdin's projections, Cl1's p orbital along the axis of Vzz holds 1.94 electrons, and the two across it 1.81 each on average; Cl2's p orbital along the axis of Vzz holds 1.79 electrons, and the two across it 1.84 each on average; Cl3's p orbital along the axis of Vzz holds 1.80 electrons, and the two across it 1.82 each on average. These counts move charge from anions to cations, so they compare only between sites with like neighbours, and to about 0.03 electron. In our tests an imbalance of under 0.2 electron followed the gradient poorly.", "At Sc1, Sc2 and C, a coarser mesh of k-points may change the gradient by up to a quarter, or by 0.04 × 10²¹ V/m² where it is small."]}, "run_times": {"this_property": ["r²SCAN single point with electric field gradients, 2 runs (10 atoms): 6 s (972 k-points) and 26 s (2,112 k-points) on 16 vCPUs.", "r²SCAN single point (10 atoms, 525 k-points): 7 s on 16 vCPUs (AMD EPYC).", "Together these used 10 vCPU-minutes."]}}